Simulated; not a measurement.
{"formula": "MgHF3", "space_group": "P2_1/m", "property": "orbital make-up of the electronic states", "method": {"name": "r²SCAN+rVV10, with Löwdin's projections of the states", "program": "our DFT code", "known_error": "In our tests on 61 crystals, our DFT code and VASP agreed within 0.05 eV on a centre and 1 point on a share nine times in ten, but another choice of orbitals often changes a share by 10 to 60% of itself, and typically moves a centre by 0.1 eV, or by 0.3 for an early metal's d and 0.7 for a metal's p."}, "notes": ["Our DFT code projects the states on free atoms' orbitals, made orthogonal by Löwdin's method, and our own script averages over energy, so counts and shares are approximate.", "A shell's centre is the mean energy of the middle 80% of its filled states, over all its element's atoms, and its marks are the means around their 10% and 90% points. Its count includes its share of the bonds, so a formally empty shell has one too.", "What a shell has below the lowest energy that is counted, as in the 2s bands of N, O and F, is left out, so its count can be short.", "Energies are from the valence-band top, and states are counted down to −12 eV. A shell may have gaps between its marks, so its centre is a mean and needn't be a level. Weight in a distant band can pull a mark far out, and the centre too.", "The shares of the highest filled and the lowest empty state are means over any states that are degenerate with them. Those within 0.3 eV can differ, since a flatter band nearby can outweigh that state.", "The remaining notes are on the crystal's structure and ground state.", "The gap of a halide in r²SCAN+rVV10 is typically 25 to 35% too narrow, by our tests."], "caution": "Some of these results are doubtful; see the notes after them.", "structure": {"cell": {"a": 4.725, "b": 3.061, "c": 7.002, "beta": 83.26}, "sites": [["Mg", "2e", 0.0638, 0.25, 0.1793], ["H", "2e", 0.2699, 0.25, 0.4993], ["F", "2e", 0.1195, 0.25, 0.6712], ["F", "2e", 0.3583, 0.25, 0.3603], ["F", "2e", 0.785, 0.25, 0.9827]], "relaxed_in": "r²SCAN+rVV10", "starting_structure": "a calculated one from the Alexandria database"}, "values": {"filled_shells": {"H 1s": {"electrons_per_atom": 0.3, "centre_eV": -5.55, "lower_mark_eV": -5.8, "upper_mark_eV": -5.0}, "F 2p": {"electrons_per_atom": 5.8, "centre_eV": -1.6, "lower_mark_eV": -4.1, "upper_mark_eV": -0.5}}, "shares_within_0.3_eV_of_the_valence_band_top_percent": {"F 2p": 99, "the rest": 1}, "shares_within_0.3_eV_of_the_conduction_band_bottom_percent": {"H 1s": 15, "F 2p": 2, "the rest": 82}, "shares_of_the_highest_filled_state_percent": {"F 2p": 99, "the rest": 1}, "shares_of_the_lowest_empty_state_percent": {"H 1s": 15, "F 2p": 1, "the rest": 84}}, "ground_state": {"method": "r²SCAN+rVV10", "program": "our DFT code", "energy_above_hull_meV_per_atom": 54, "magnetic_order": "none"}, "notes_on_the_results": {"notes": ["The rest of the states lies in shells that aren't named, such as most elements' outer s, or in no orbital, as between the atoms. At the conduction-band bottom it is so large that the named shells are a poor description. Most metals' empty p shells aren't projected on, so their neighbours' counts and shares take in part of that weight."]}, "run_times": {"this_property": ["Our DFT code, r²SCAN+rVV10 single point with density of states (10 atoms, 192 k-points, 1,728-point k-mesh for the density of states): 10 s on 16 vCPUs (Intel Xeon)."]}}